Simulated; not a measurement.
{"formula": "SrTa2O6", "space_group": "Pnma", "property": "relaxed structure and ground state", "method": {"name": "rVV10", "program": "VASP 6.6.1", "in_general": "The crystal is relaxed with density functional theory in VASP, a plane-wave PAW code, using rVV10, a nonlocal van der Waals functional, with spin. DFT starts from a learned potential's guess (PET-MAD or PET-OMat) where that lies near the starting structure, and from the starting structure too where the guess goes far. A few collinear magnetic orders are tried wherever a moment survives, and the relaxation keeps the starting symmetry unless such an order lowers it. All this is at 0 K, for perfectly ordered crystals, without zero-point energy, spin–orbit coupling or a Hubbard U. VASP gives the energies, forces and stresses, and our own optimiser moves the atoms and the cell, with the stress corrected for the finite cutoff."}, "values": {"volume_Å3_per_atom": 13.57, "density_g_per_cm3": 7.42, "formation_energy_eV_per_atom": -3.232, "band_gap_eV": 3.32, "least_direct_gap_eV": 3.32, "magnetic_order": "none"}, "structure": {"cell": {"a": 11.177, "b": 7.709, "c": 5.668}, "sites": [["Sr", "4c", 0.0389, 0.25, 0.0378], ["Ta", "8d", 0.1428, 0.5044, 0.536], ["O", "4c", 0.1472, 0.25, 0.4656], ["O", "4c", 0.3704, 0.25, 0.1431], ["O", "8d", 0.0246, 0.5353, 0.2807], ["O", "8d", 0.2127, 0.0516, 0.8609]], "relaxed_in": "rVV10", "starting_structure": "a measured one from the Crystallography Open Database", "before_relaxation": {"space_group": "Pnma", "cell": {"a": 11.013, "b": 7.632, "c": 5.621}, "sites": [["Sr", "4c", 0.0387, 0.25, 0.0377], ["Ta", "8d", 0.1426, 0.5042, 0.5362], ["O", "4c", 0.143, 0.25, 0.469], ["O", "4c", 0.371, 0.25, 0.141], ["O", "8d", 0.025, 0.533, 0.28], ["O", "8d", 0.215, 0.049, 0.859]]}}, "measured": ["Measured at an unlisted temperature: a = 11.013 Å, b = 7.632 Å and c = 5.621 Å (Zhurnal Neorganicheskoi Khimii 38, 1071, 1993; COD 1534928). The relaxed volume is 3.4% larger. In the measured cell, the relaxed fractional coordinates put every atom within 0.05 Å of its measured place."], "notes_on_the_results": {"notes": ["Relaxed SrTa₂O₆: space group Pnma, 36 atoms in the primitive cell, 13.57 Å³ per atom, 7.42 g/cm³", "Neighbours: Sr has 8 O at 2.55 to 2.71 Å [1 more O at 3.46 Å]. Ta has 6 O at 1.93 to 2.16 Å [TaO₆ octahedron, uneven bonds, angles 78 to 101°]. O1 has 2 Ta at 2.00 Å (157° apart) and 1 Sr at 2.71 Å. O2 has 2 Ta at 1.99 Å (143° apart) and 1 Sr at 2.61 Å. O3 has 2 Ta at 1.97 and 2.16 Å (102° apart) and 2 Sr at 2.55 and 2.60 Å. O4 has 2 Ta at 1.93 and 2.05 Å (138° apart) and 1 Sr at 2.67 Å. The shortest Ta–Ta distance is 3.22 Å, Sr–Ta 3.63 Å and Sr–Sr 3.97 Å.", "Formation energy: −3.232 eV per atom, from fcc Sr (space group Fm-3m), bcc Ta (space group Im-3m) and O₂ molecules.", "Magnetism: no moments survive from a start with parallel spins.", "Band gap (rVV10): 3.32 eV, direct, at Γ."]}, "run_times": {"this_calculation": ["The learned potential PET-MAD, first guess at the structure, which DFT may not use (36 atoms): 10 s on 4 vCPUs (AMD EPYC).", "VASP, rVV10 single point, 2 runs (36 atoms): 3.4 min (12 k-points, spin-polarised, light settings) and 13 min (48 k-points) on 32 vCPUs (AMD EPYC).", "The learned potential PET-OMat, finite-difference Hessian to precondition DFT's relaxation (36 atoms): 13 s on 4 vCPUs (Intel Xeon).", "VASP, rVV10 relaxation (36 atoms, 12 k-points, 4 steps): 22 min on 32 vCPUs (AMD EPYC).", "VASP, rVV10 single point with band energies (36 atoms, 16 k-points, bands at 62 k-points): 26 min on 32 vCPUs (AMD EPYC).", "Together these used 35 vCPU-hours."]}}